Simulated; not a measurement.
{"formula": "TaPdAu2", "space_group": "P2_1/m", "property": "magnetic ground state among collinear orders", "method": {"name": "r²SCAN", "program": "dft", "known_error": "On metals with no moment on V to Ni or in an f shell in our tests, it told rightly whether a magnet has a net moment or is an antiferromagnet in 4 of 7, gave moments to 7 of 18 that have no magnetic order, and made weak magnets' moments several times too large. Its competing phases and elements may have used any of our builds. Put on one zero, their energies agreed within 0.13 meV per atom in nine of ten, but about one magnetic run in fifty ended in another state."}, "notes": ["The moments are spins alone, and a site's is that within a sphere whose radius is about 0.4 of its atom's shortest bond.", "The values with spin–orbit coupling rest on a further run, with no atom moved and the spins started along c. All the others leave it out."], "caution": "Some of these results are doubtful; see the notes after them.", "values": {"magnetic_order": "antiferromagnetic", "kind_of_order_is_decided_in_this_method": false, "net_moment_μB_per_formula_unit": 0.0, "site_moments_μB": {"Ta": [0.17, -0.17]}, "with_spin_orbit": {"sizes_of_spin_moments_μB": {"Ta": 0.15}}, "without_it_on_the_same_k_points": {"sizes_of_spin_moments_μB": {"Ta": 0.16}}, "list_of_orders": [{"order": "the ground state's order (spins opposed in all of the Ta–Ta pairs at 5.06 Å)", "energy_meV_per_magnetic_atom": -1.9}, {"order": "parallel spins", "energy_meV_per_magnetic_atom": 0}, {"order": "no moments", "energy_meV_per_magnetic_atom": 5.8}]}, "structure": {"cell": {"a": 6.121, "b": 3.726, "c": 6.57, "beta": 115.96}, "sites": [["Ta", "2e", 0.2046, 0.25, 0.1206], ["Pd", "2e", 0.6815, 0.25, 0.1096], ["Au", "2e", 0.4285, 0.25, 0.6203], ["Au", "2e", 0.9487, 0.25, 0.6442]], "relaxed_in": "r²SCAN", "starting_structure": "a calculated one from the Alexandria database"}, "ground_state": {"method": "r²SCAN", "program": "dft", "energy_above_hull_meV_per_atom": 80}, "notes_on_the_results": {"notes": ["By their coarse meshes of k-points, the list's energies can be several meV off.", "The magnetic order is undecided, since the lowest states are too close to rank with confidence. The values are for one of them. Spins are parallel out to 4.91 Å, and opposed in all of the Ta–Ta pairs at 5.06 Å and in none at 6.05 Å. The spins form (001) layers 1.4 to 4.5 Å apart, two up and two down. DFT often gives a metal weak moments that the real one lacks, so this one's may not be real.", "This is the lowest state found from 13 collinear starts. The list's distances and energies, per Ta, are from rougher runs with fewer k-points, on the structure relaxed from parallel spins. With the full k-points, and relaxed only where that promised a gain, this state lies 1.0 meV per Ta below parallel spins. Relaxing this order promised next to no gain, so its structure is the one to which the parallel start relaxed."]}}